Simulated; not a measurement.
{"formula": "Sr2Pt3ZnAs4", "space_group": "P-4m2", "property": "relaxed structure and formation energy", "method": {"name": "r²SCAN", "program": "our DFT code", "known_error": "On compounds other than oxides and halides in our tests, it missed measured formation enthalpies by 0.06 eV per atom and volumes by 1.6% on average. Its competing phases and elements may have used any of our builds. Put on one zero, their energies agreed within 0.13 meV per atom in nine of ten, but about one magnetic run in fifty ended in another state."}, "notes": ["A learned potential took the relaxation's first steps, and DFT finished it. No distortion of lower symmetry was looked for, except any that an order of spins or orbitals brings, so the crystal may be unstable against one.", "The values with spin–orbit coupling rest on a further run, with no atom moved. All the others leave it out. In our tests on six compounds, our DFT code and VASP differed by 0.01 eV per atom on average in the coupling's effect on the formation energy.", "The hull is built from a list of measured and predicted phases of these elements, in the same method. Most of those were relaxed by a learned potential and then loosely by DFT, which in a few left the potential's cell as it was.", "In our tests the cohesive energies of 22 transition metals missed by 0.4 eV per atom on average, and a compound carries its elements' errors in proportion.", "The states at the Fermi level are averaged over about 0.1 eV.", "A label such as Pt1 counts that element's sites, in the structure's order.", "Our list of phases has no other structure of this formula, so none was compared."], "structure": {"cell": {"a": 4.443, "c": 10.194}, "sites": [["Sr", "2g", 0, 0.5, 0.2551], ["Pt", "1a", 0, 0, 0], ["Pt", "2g", 0, 0.5, 0.6173], ["Zn", "1b", 0.5, 0.5, 0], ["As", "1c", 0.5, 0.5, 0.5], ["As", "1d", 0, 0, 0.5], ["As", "2g", 0, 0.5, 0.8638]], "relaxed_in": "r²SCAN", "before_relaxation": {"source": "a calculated one from the Alexandria database", "space_group": "P-4m2", "cell": {"a": 4.488, "c": 10.257}, "sites": [["Sr", "2g", 0, 0.5, 0.2547], ["Pt", "1a", 0, 0, 0], ["Pt", "2g", 0, 0.5, 0.6184], ["Zn", "1b", 0.5, 0.5, 0], ["As", "1c", 0.5, 0.5, 0.5], ["As", "1d", 0, 0, 0.5], ["As", "2g", 0, 0.5, 0.8638]]}}, "values": {"formation_energy_eV_per_atom": -0.82, "energy_above_hull_meV_per_atom": 106, "cohesive_energy_eV_per_atom": 4.18, "band_gap_eV": 0.0, "states_at_fermi_level_per_eV_per_atom": 0.24, "unenhanced_sommerfeld_coefficient_mJ_per_K2_per_mol_of_atoms": 0.55, "density_g_per_cm3": 9.29, "volume_Å3_per_atom": 20.12, "magnetic_order": "none", "formation_energy_with_spin_orbit_eV_per_atom": -0.803, "band_gap_with_spin_orbit_eV": 0.0, "states_at_fermi_level_with_spin_orbit_per_eV_per_atom": 0.26, "dimensions_of_bonding": 3, "is_polar": false, "nearest_neighbours_Å": {"Pt–As": 2.51, "Zn–As": 2.62, "Sr–As": 3.34}, "neighbours": {"Sr": "8 As (4 at 3.34 and 4 at 3.37 Å) [1 more As at 3.99 Å]", "Pt1": "4 As at 2.62 Å and 4 Zn at 3.14 Å [PtAs₄ tetrahedron, angles 106 to 116°]", "Pt2": "5 As (1 at 2.51 and 4 at 2.52 Å) [distorted PtAs₅ square pyramid]", "Zn": "4 As at 2.62 Å and 4 Pt at 3.14 Å [ZnAs₄ tetrahedron, angles 106 to 116°]", "As1 and As2": "4 Pt at 2.52 Å and 4 Sr at 3.34 Å", "As3": "3 Pt (1 at 2.51 and 2 at 2.62 Å), 2 Zn at 2.62 Å and 4 Sr at 3.37 Å"}, "shortest_distances_of_other_pairs_Å": {"Sr–Pt": 3.4, "Sr–Zn": 3.42, "Pt–Pt": 3.95}, "lowest_mixture_of_other_formulas": [{"formula": "SrPtAs", "space_group": "I4_1md", "share_of_atoms": 0.4, "formation_energy_eV_per_atom": -1.164, "structure_is_from": "Alexandria"}, {"formula": "SrPt4As6", "space_group": "C2/c", "share_of_atoms": 0.367, "formation_energy_eV_per_atom": -0.769, "structure_is_from": "the Materials Project"}, {"formula": "SrZn2As2", "space_group": "P-3m1", "share_of_atoms": 0.167, "formation_energy_eV_per_atom": -0.815, "structure_is_from": "the Materials Project"}, {"formula": "PtZn", "space_group": "P4/mmm", "share_of_atoms": 0.067, "formation_energy_eV_per_atom": -0.632, "structure_is_from": "the Materials Project"}], "energy_above_that_mixture_meV_per_atom": 106}, "notes_on_the_results": {"notes": ["Through its 8 As, Sr shares faces with 4 Sr and 5 Pt, edges with 4 Sr, 2 Pt and 2 Zn, and corners with 4 Sr, 8 Pt and 4 Zn. Through its 4 As, Pt1 shares edges with 4 Sr and 4 Zn, and corners with 8 Sr and 8 Pt (Pt–As–Pt 116 to 122°). Through its 5 As, Pt2 shares faces with 5 Sr, edges with 4 Pt, and corners with 4 Sr, 6 Pt (Pt–As–Pt 122 to 123°) and 2 Zn. Through its 4 As, Zn shares edges with 4 Sr and 4 Pt, and corners with 8 Sr, 4 Pt and 4 Zn (Zn–As–Zn 116°).", "The formation energy is relative to fcc Sr (ferromagnetic in r²SCAN, unlike the real metal; the moments lower that metal by about 8 meV per Sr atom), fcc Pt, hcp Zn and black As (not its usual form).", "No lower state came from starting with parallel spins."]}, "run_times": {"relaxation_and_ground_state": ["The learned potential PET-MAD, first guess at the structure, which DFT may not use (10 atoms): 13 s on 4 vCPUs (AMD EPYC).", "Our DFT code, r²SCAN single point, 5 runs (10 atoms): from 14 s (75 k-points, spin-polarised) to 32 s (432 k-points) on 4 vCPUs (AMD EPYC), summing to 1.9 min.", "Our DFT code, r²SCAN relaxation, 2 runs (10 atoms): 13 s (196 k-points, 5 steps) and 17 s (432 k-points, 4 steps) on 16 vCPUs (AMD EPYC).", "Our DFT code, r²SCAN single point with band energies (10 atoms, 256 k-points, bands at 115 k-points): 11 s on 16 vCPUs (AMD EPYC).", "Our DFT code, r²SCAN single point with density of states (10 atoms, 147 k-points, 1,176-point k-mesh for the density of states): 12 s on 16 vCPUs (AMD EPYC).", "Our DFT code, r²SCAN+SOC single point with density of states (10 atoms, 147 k-points, 1,176-point k-mesh for the density of states): 42 s on 16 vCPUs (AMD EPYC).", "Together these used 34 vCPU-minutes."]}}